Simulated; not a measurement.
{"formula": "MoS1.744O0.256", "space_group": "R3m", "property": "random alloy", "of": {"alloy": "Mo(S1-xOx)2", "x": 0.128}, "method": {"name": "r²SCAN+rVV10 on a special quasirandom cell of 117 atoms, at 0 K and without the entropy of mixing; the gap is HSE06's without spin–orbit coupling, self-consistent on one k-point, plus what a dense mesh adds in the end members, and with degenerate band edges averaged", "program": "The DFT code, and icet 4.0 for the arrangement", "known_error": "In our tests on 150 semiconductors to which it gave 1 to 4 eV, HSE06 missed the measured gap by 0.3 eV on average, and was up to about 1 eV too narrow in ionic ones; in 15 alloys, mostly of tetrahedral semiconductors, its bowing was 0.2 eV off on average."}, "notes": ["A point with no name holds a band edge of an end member, and in the alloy may lie on a valley's slope.", "The distances are means over each shared site's 3 nearest atoms.", "O is spread evenly over 2 kinds of site, though real atoms may prefer one.", "The formation energy is relative to bcc Mo, orthorhombic S₈ and O₂ molecules.", "Coordinates of k are in the reciprocal axes of the conventional cell."], "values": {"band_gap_eV": 1.43, "band_gap_with_spin_orbit_eV": 1.43, "gap_type": "indirect", "valence_top_at": "zone-boundary point k = (0, 0, 1.5)", "conduction_bottom_at": "near k = (0.33, 0.33, 0)", "least_direct_gap_at_the_points_calculated_eV": 2.22, "gaps_to_the_conduction_edge_at_other_points_eV": {"near k = (0.18, 0.18, 0)": 1.61}, "bowing_at_this_x_eV": -0.37, "end_members_gaps_in_this_structure_eV": {"MoS2": 1.42, "MoO2": 1.14}, "mixing_energy_meV_per_atom": 27.4, "interaction_parameter_eV_per_shared_site": 0.367, "formation_energy_eV_per_atom": -1.102, "density_g_per_cm3": 4.94, "volume_Å3_per_atom": 17.49, "volume_above_vegards_law_percent": 2.7, "mean_nearest_neighbour_distances_Å": {"Mo–S": 2.4, "Mo–O": 2.06}}, "structure": {"cell": {"a": 3.12, "c": 18.677}, "sites": [["Mo", "3a", 0, 0, 0], [{"S": 0.872, "O": 0.128}, "3a", 0, 0, 0.2523], [{"S": 0.872, "O": 0.128}, "3a", 0, 0, 0.4144]], "relaxed_in": "r²SCAN+rVV10", "starting_structure": "one between the relaxed MoS2 and MoO2, both begun in the structure of MoS2, which is a measured one from the Crystallography Open Database"}, "ground_state": {"method": "r²SCAN+rVV10", "program": "dft", "energy_above_hull_meV_per_atom": 39}, "notes_on_the_results": {"notes": ["Among measured and predicted phases the hull is of MoS2 (P6_3/mmc) and MoO2 (P2_1/c), and lies 12 meV per atom below the end members in this structure, from which the mixing energy is taken.", "The structure is the supercell's average, in MoS2's symmetry, and the atoms lie up to 0.52 Å from its sites. A learned potential took the relaxation's first steps, and DFT finished it."]}, "run_times": {"this_property": ["r²SCAN+rVV10 single point, 2 runs (3 atoms): 3 s (196 k-points, spin-polarised) and 9 s (312 k-points) on 4 vCPUs (AMD EPYC).", "r²SCAN+rVV10 relaxation, 2 runs (3 atoms): 4 s (196 k-points, 8 steps) and 4 s (722 k-points, 3 steps) on 4 vCPUs (AMD EPYC).", "r²SCAN+rVV10 single point with band energies, 3 runs (3 atoms): from 3 s (196 k-points, bands at 38 k-points) to 5 s (39 k-points, bands at 3 k-points) on 4 vCPUs (AMD EPYC), summing to 12 s.", "The learned potential PET-MAD, first guess at the structure, which DFT may not use (3 atoms): 14 s on 4 vCPUs (AMD EPYC).", "r²SCAN+rVV10 single point, 8 runs: from 4 s (3 atoms, 432 k-points, light settings) to 12 s (3 atoms, 312 k-points) on 4 vCPUs (Intel Xeon), summing to 61 s.", "r²SCAN+rVV10 relaxation, 5 runs (3 atoms): from 7 s (500 k-points, 3 steps) to 13 s (1,323 k-points, 2 steps) on 4 vCPUs (Intel Xeon), summing to 47 s.", "r²SCAN+rVV10 relaxation (117 atoms, 2×2×2 k-mesh, 6 steps): 2.7 min on 16 vCPUs (Intel Xeon).", "r²SCAN+rVV10 single point with band energies, 4 runs (3 atoms): from 5 s (784 k-points, bands at 25 k-points) to 13 s (784 k-points, bands at 398 k-points) on 4 vCPUs (Intel Xeon), summing to 30 s.", "r²SCAN+rVV10 single point with band energies (117 atoms, 1 k-point, bands at 7 k-points): 80 s on 16 vCPUs (Intel Xeon).", "The learned potential PET-MAD, relaxations of the shaken end members, with the choice of their supercell (117 atoms): 57 s on 4 vCPUs (AMD EPYC).", "HSE06 single point with band energies, 2 runs (3 atoms, bands at 3 k-points): 8 s (432 k-points) and 8 s (39 k-points) on 16 vCPUs (AMD EPYC).", "HSE06 single point with band energies, 2 runs (3 atoms, bands at 3 k-points): 7 s (39 k-points) and 23 s (500 k-points) on 16 vCPUs (Intel Xeon).", "icet and the learned potential PET-MAD, search for a special quasirandom structure, and its relaxation to start DFT from (117 atoms): 2.2 min on 4 vCPUs (AMD EPYC).", "r²SCAN+rVV10+SOC single point with band energies (3 atoms, 39 k-points, bands at 3 k-points): 5 s on 4 vCPUs (AMD EPYC).", "r²SCAN+rVV10+SOC single point with band energies (3 atoms, 39 k-points, bands at 3 k-points): 11 s on 4 vCPUs (Intel Xeon).", "HSE06 single point with unfolded bands (117 atoms, 1 k-point, bands at 3 k-points): 59 min on 16 vCPUs (Intel Xeon).", "Together these used 18 vCPU-hours.", "Its runs, timed or not, include those on its pure end members."]}}